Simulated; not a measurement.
{"formula": "Sr2Cu3AgP4", "space_group": "P-4m2", "property": "orbital make-up of the electronic states", "method": {"name": "r²SCAN, with Löwdin's projections of the states", "program": "our DFT code", "known_error": "In our tests on 61 crystals, our DFT code and VASP agreed within 0.05 eV on a centre and 1 point on a share nine times in ten, but another choice of orbitals often changes a share by 10 to 60% of itself, and typically moves a centre by 0.1 eV, or by 0.3 for an early metal's d and 0.7 for a metal's p."}, "notes": ["Our DFT code projects the states on free atoms' orbitals, made orthogonal by Löwdin's method, and our own script averages over energy, so counts and shares are approximate.", "A shell's centre is the mean energy of the middle 80% of its filled states, over all its element's atoms, and its marks are the means around their 10% and 90% points. Its count includes its share of the bonds, so a formally empty shell has one too.", "Energies are from the Fermi level, and states are counted down to −12 eV, or −17 for P 3p. A shell may have gaps between its marks, so its centre is a mean and needn't be a level. Weight in a distant band can pull a mark far out, and the centre too.", "Densities of states are of both spins, and are converged to about 5%, except beside narrow peaks and in dips. Those at the Fermi level are averaged over about 0.1 eV, so beside a steep edge they take in its tail.", "The rest of the states lies in shells that aren't named, such as most elements' outer s, or in no orbital, as between the atoms. Most metals' empty p shells aren't projected on, so their neighbours' counts and shares take in part of that weight.", "The empty d shell of Sr is projected on for the shares, and not for the counts.", "The d shell of Sr is wide enough to take in part of the neighbours' states, so its weight at the Fermi level can be too high."], "values": {"filled_shells": {"Cu 3d": {"electrons_per_atom": 9.7, "centre_eV": -3.26, "lower_mark_eV": -4.7, "upper_mark_eV": -1.8}, "Ag 4d": {"electrons_per_atom": 9.8, "centre_eV": -5.1, "lower_mark_eV": -5.9, "upper_mark_eV": -3.0}, "P 3p": {"electrons_per_atom": 4.2, "centre_eV": -3.33, "lower_mark_eV": -6.0, "upper_mark_eV": -0.7}}, "states_at_the_fermi_level_per_eV_per_atom": 0.38, "mean_states_per_eV_per_atom_in_ranges_from_the_fermi_level": {"−1.5 to 0 eV": 0.48, "−0.3 to 0 eV": 0.42, "0 to 0.3 eV": 0.31, "0 to 1.5 eV": 0.17}, "shares_at_the_fermi_level_percent": {"P 3p": 60, "Cu 3d": 20, "Sr 4d": 8, "Ag 4d": 4, "the rest": 8}, "states_at_the_fermi_level_per_eV_per_atom_of_its_element": {"Sr 4d": 0.16, "Cu 3d": 0.25, "Ag 4d": 0.17, "P 3p": 0.58}}, "structure": {"cell": {"a": 4.226, "c": 9.875}, "sites": [["Sr", "2g", 0, 0.5, 0.2555], ["Cu", "1a", 0, 0, 0], ["Cu", "2g", 0, 0.5, 0.6148], ["Ag", "1b", 0.5, 0.5, 0], ["P", "1c", 0.5, 0.5, 0.5], ["P", "1d", 0, 0, 0.5], ["P", "2g", 0, 0.5, 0.8559]], "relaxed_in": "r²SCAN", "starting_structure": "a calculated one from the Alexandria database"}, "ground_state": {"method": "r²SCAN", "program": "our DFT code", "energy_above_hull_meV_per_atom": 81, "magnetic_order": "none"}, "notes_on_the_results": {"notes": ["Within 1.5 eV of the Fermi level the density of states, per eV and atom and averaged over about 0.1 eV, is highest (0.66) at −1.15 eV. Within 1.5 eV of the Fermi level it is lowest (0.11) at +0.95 eV."]}, "run_times": {"this_property": ["Our DFT code, r²SCAN single point with density of states, 2 runs (10 atoms, 324 k-points, 1,792-point k-mesh for the density of states): 31 to 36 s each on 16 vCPUs (AMD EPYC).", "Of these, the runs added for the analysis of the shells (methods run: r²SCAN) used 8.3 vCPU-minutes.", "Of these, the runs added for the analysis of the Fermi level (methods run: r²SCAN) used 9.6 vCPU-minutes.", "A calculation may also rest on runs that weren't added for it."]}}